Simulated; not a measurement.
{"series": "A molecule breaks one of a surface atom's bonds (the proton's relay: none; the surface: Si(100)-(2×1), with one F on each dimer atom; the site: 1; the bond: to *Ge (a back bond); the atom's end groups: F; the atom's bonds to the solid: 3; the atom's replaced neighbours: 1 Ge)", "what_changes": "the etchant", "about": "These values are gathered from the members' own records, and the series may have further members that aren't given here. A pair of members is compared in the methods that have both. The methods disagree on it if two put it in opposite orders, each by more than any stated margin, and it's otherwise too close to tell if one is within that margin. Signs are counted likewise. A percentage is null where the mean size is within the margin. Agreement between methods doesn't show that they're right.", "quantities": [{"quantity": "the reaction energy, in eV", "methods_and_checks": [{"for": ["F₂"], "about": "Plane-wave PAW DFT on slabs in VASP 6.6.1, with no zero-point terms. A learned potential proposed the structures, r²SCAN+rVV10 converged them, and any other method is a single point on those. Where 17 saddles from the same search were set against experiments, mostly for small molecules on silicon and metals, r²SCAN+rVV10's energy from the gas was off by 0.38 eV on average (70% of their mean size), and too low in 16. Against seven measured activation energies of eliminations from silanes, halodisilanes and germanes in the gas, r²SCAN+rVV10 with zero-point terms was off by 0.18 eV on average (8%), and missed our mark on the changes between like reactions (0.28 eV off, or about 100% of their mean size). On those molecules ωB97M-V (7%) and CCSD(T) (5%) met our marks. The highest step of one atom's removal didn't predict the measured activation energies of eight whole etches of Si and SiO₂, and missed our mark. Three of those, all by halogens or their atoms, had a stage for which no path to a stable product was found, and the other five were off by 0.8 eV on average (about 80%). These checks, and any counts of repeated searches, are from calculations in our DFT code, another code. The quickest 26 of 28 steps that were searched afresh in both codes had the same sort of outcome, though in one a search found only a part of the path. Their r²SCAN+rVV10 barriers and other energies differed by a mean 0.018 eV (under 2%), and by at most 0.05 eV but for two reaction energies (0.13 and 0.28 eV), whose searches probably found different products. The other 2 weren't compared. RPBE has no dispersion term, so can put a state that dispersion binds, as it does a large adsorbed molecule, far too high. The methods' agreement is therefore also counted without it."}, {"for": ["HF"], "about": "Plane-wave PAW DFT on slabs in VASP 6.6.1, with no zero-point terms. A learned potential proposed the structures, r²SCAN+rVV10 converged them, and any other method is a single point on those. Where 17 saddles from the same search were set against experiments, mostly for small molecules on silicon and metals, r²SCAN+rVV10's energy from the gas was off by 0.38 eV on average (70% of their mean size), and too low in 16. Against seven measured activation energies of eliminations from silanes, halodisilanes and germanes in the gas, r²SCAN+rVV10 with zero-point terms was off by 0.18 eV on average (8%), and missed our mark on the changes between like reactions (0.28 eV off, or about 100% of their mean size). On those molecules ωB97M-V (7%) and CCSD(T) (5%) met our marks. The highest step of one atom's removal didn't predict the measured activation energies of eight whole etches of Si and SiO₂, and missed our mark. Three of those, all by halogens or their atoms, had a stage for which no path to a stable product was found, and the other five were off by 0.8 eV on average (about 80%). These checks, and any counts of repeated searches, are from calculations in our DFT code, another code. The quickest 26 of 28 steps that were searched afresh in both codes had the same sort of outcome, though in one a search found only a part of the path. Their r²SCAN+rVV10 barriers and other energies differed by a mean 0.018 eV (under 2%), and by at most 0.05 eV but for two reaction energies (0.13 and 0.28 eV), whose searches probably found different products. The other 2 weren't compared. RPBE has no dispersion term, so can put a state that dispersion binds, as it does a large adsorbed molecule, far too high. The methods' agreement is therefore also counted without it. A value “on a cluster” is a hybrid's on the slab, corrected to the named method on a cluster that is cut from it, and so isn't independent of that hybrid's."}], "members": [{"member": "F₂", "note": "Its own record lists a doubt. A search for the etchant's first reaction there has a record of its own.", "r²SCAN+rVV10": -6.52, "HSE06-D3(BJ)": -6.19, "rev-vdW-DF2": -6.14, "RPBE": -5.47}, {"member": "HF", "r²SCAN+rVV10": -0.66, "HSE06-D3(BJ)": -0.41, "rev-vdW-DF2": -0.51, "RPBE": -0.1, "ωB97M-V on a cluster": -0.57}], "agreement": {"margin": 0.03, "all methods but RPBE and ωB97M-V on a cluster": {"on_each_member's_sign": {"agree": 2, "disagree": 0}, "on_each_pair's_order": {"agree": 1, "disagree": 0}}, "all methods": {"on_each_member's_sign": {"agree": 2, "disagree": 0}, "on_each_pair's_order": {"agree": 1, "disagree": 0}}, "HSE06-D3(BJ) against r²SCAN+rVV10": {"on_each_member's_sign": {"agree": 2, "disagree": 0}, "on_each_pair's_order": {"agree": 1, "disagree": 0}, "mean_difference": 0.29, "mean_absolute_difference_as_percent_of_the_mean_size": 8.1, "mean_absolute_difference_in_changes_between_members_as_percent_of_their_mean_size": 1.4}, "rev-vdW-DF2 against r²SCAN+rVV10": {"on_each_member's_sign": {"agree": 2, "disagree": 0}, "on_each_pair's_order": {"agree": 1, "disagree": 0}, "mean_difference": 0.265, "mean_absolute_difference_as_percent_of_the_mean_size": 7.4, "mean_absolute_difference_in_changes_between_members_as_percent_of_their_mean_size": 3.9}, "RPBE against r²SCAN+rVV10": {"on_each_member's_sign": {"agree": 2, "disagree": 0}, "on_each_pair's_order": {"agree": 1, "disagree": 0}, "mean_difference": 0.805, "mean_absolute_difference_as_percent_of_the_mean_size": 22.4, "mean_absolute_difference_in_changes_between_members_as_percent_of_their_mean_size": 8.4}}}]}